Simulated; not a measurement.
{"formula": "Ca4H5Si3B5O20", "space_group": "P1", "property": "refractive index and optical absorption", "method": {"name": "r²SCAN by independent particles, moved to HSE06's gap, without excitons, local fields, phonons or spin–orbit coupling", "program": "dft", "known_error": "In our tests on 54 crystals with direct gaps over 1.2 eV, it missed the refractive index measured below the gap by 3% on average, while Abbe numbers were about a quarter too high, and absorption near the edge was often only half the measured."}, "notes": ["The onsets share the error of HSE06's gap. In our tests on 19 crystals other than halides to which it gave over 6 eV, HSE06 missed the measured gap, mostly an edge of absorption, by 0.65 eV on average, and was usually too narrow.", "The remaining notes are on the crystal's structure and ground state.", "The gap in r²SCAN is typically 20 to 30% too narrow, by our tests."], "structure": {"cell": {"a": 4.787, "b": 7.574, "c": 9.522, "alpha": 89.66, "beta": 89.44, "gamma": 89.46}, "sites": [["Ca", "1a", 0, 0, 0], ["Ca", "1a", 0.0029, 0.2889, 0.503], ["Ca", "1a", 0.9787, 0.7771, 0.3305], ["Ca", "1a", 0.9859, 0.499, 0.8351], ["H", "1a", 0.1876, 0.4575, 0.2306], ["H", "1a", 0.1825, 0.8488, 0.7459], ["H", "1a", 0.4427, 0.8641, 0.1576], ["H", "1a", 0.7981, 0.9232, 0.5889], ["H", "1a", 0.7975, 0.3715, 0.0877], ["Si", "1a", 0.4623, 0.6272, 0.5819], ["Si", "1a", 0.5201, 0.1347, 0.2543], ["Si", "1a", 0.5212, 0.1577, 0.7554], ["B", "1a", 0.4164, 0.9812, 0.5101], ["B", "1a", 0.4211, 0.3115, 0.0112], ["B", "1a", 0.4851, 0.6379, 0.0754], ["B", "1a", 0.5548, 0.7936, 0.8351], ["B", "1a", 0.5621, 0.4896, 0.3172], ["O", "1a", 0.2368, 0.488, 0.6285], ["O", "1a", 0.2423, 0.7994, 0.835], ["O", "1a", 0.2512, 0.487, 0.3244], ["O", "1a", 0.2928, 0.7844, 0.1273], ["O", "1a", 0.2953, 0.8053, 0.523], ["O", "1a", 0.3088, 0.0595, 0.3785], ["O", "1a", 0.3114, 0.2362, 0.8797], ["O", "1a", 0.3131, 0.1949, 0.1264], ["O", "1a", 0.3131, 0.4902, 0.0294], ["O", "1a", 0.3183, 0.0904, 0.6281], ["O", "1a", 0.6629, 0.7097, 0.9612], ["O", "1a", 0.6675, 0.5868, 0.1956], ["O", "1a", 0.6624, 0.6946, 0.7098], ["O", "1a", 0.6698, 0.567, 0.4497], ["O", "1a", 0.6653, 0.9767, 0.8242], ["O", "1a", 0.6792, 0.3067, 0.3151], ["O", "1a", 0.7281, 0.9747, 0.5025], ["O", "1a", 0.7329, 0.3044, 0.0076], ["O", "1a", 0.7335, 0.9846, 0.2028], ["O", "1a", 0.7566, 0.2891, 0.7061]], "relaxed_in": "r²SCAN", "starting_structure": "a calculated one from the Materials Project"}, "values": {"refractive_index_at_long_wavelengths": 1.64, "electronic_permittivity": 2.7, "refractive_index_at_589_nm": 1.65, "refractive_index_at_589_nm_by_polarisation": {"at 39° from a": 1.64, "at 45° from b": 1.65, "at 29° from c": 1.67}, "birefringence_at_long_wavelengths": 0.024, "birefringence_at_589_nm": 0.025, "abbe_number": 86, "onset_of_direct_absorption_at_1_per_μm_eV": 8.05, "onset_above_band_gap_eV": 0.6, "onset_of_direct_absorption_at_10_per_μm_eV": 8.97, "direct_absorption_at_589_nm_per_μm": 0, "efficiency_of_an_ideal_solar_cell_0.5_μm_thick_by_direct_absorption_percent": 0.0}, "measured": ["Measured on Ca4B4(BO4)(SiO4)3(OH)3(H2O) (bakerite, P21/c): refractive index 1.642 (polycrystal, at 589 nm, mean index of biaxial mineral).", "Measured on Ca4B5Si3O15(OH)5 (bakerite, P21/c): size of the birefringence 0.03 (at 589 nm, natural sample)."], "ground_state": {"method": "r²SCAN", "program": "dft", "energy_above_hull_meV_per_atom": 2, "magnetic_order": "none"}, "notes_on_the_results": {"notes": ["Every transition is moved up by 1.16 eV, which makes the least direct gap 7.58 eV, as in HSE06. The band gap in HSE06 is 7.45 eV, and without phonons nothing is absorbed between the two.", "The transition across r²SCAN's least direct gap, at Γ, is weak: its Kane energy 2|p|²/m is 0.23 eV, as a mean over polarisations. The first transition at that point whose mean Kane energy is 1 eV or more lies 0.65 eV higher.", "Direct absorption that is under 1 per μm, but can still matter in a thick piece, begins at the least direct gap of 7.58 eV.", "Some polarisation reaches 1 per μm at 7.76 eV, and at 8.41 eV all of them do, a spread of 0.65 eV. The first polarisation lies at 38° from b and the last at 18° from a, 78° apart.", "Up to 15 eV, the mean ε₂, smoothed by 0.1 eV, has a peak of 3.3 at 11.3 eV."]}, "run_times": {"this_property": ["HSE06 single point with band energies (37 atoms, 16 k-points, bands at 4 k-points): 35 s on 16 vCPUs (Intel Xeon).", "r²SCAN single point with independent-particle optics (37 atoms, 48 k-points, 12-point k-mesh for the optics, 208 bands, k·p interpolation between the k-points): 75 s on 16 vCPUs (Intel Xeon).", "r²SCAN single point with independent-particle optics (37 atoms, 48 k-points, 1 k-point for the optics, 84 empty bands): 41 s on 16 vCPUs (Intel Xeon).", "Together these used 40 vCPU-minutes."]}}